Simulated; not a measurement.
{"formula": "BaCu2SnSe4", "space_group": "I222", "property": "effective masses", "method": {"name": "r²SCAN+rVV10 without spin–orbit coupling or phonons, as the bare bands' conductivity masses, averaged over each edge's carriers at 300 K", "program": "The DFT code and BoltzTraP2 26.3.1"}, "notes": ["A carrier's mass is the harmonic mean over directions.", "The distance to the next band is the least at one k-point, among the states within 0.1 eV of the edge.", "Coordinates of k are in the reciprocal axes of the conventional cell.", "The remaining notes are on the crystal's structure and ground state.", "r²SCAN+rVV10 puts Cu's and Ag's filled d levels too high, so such a compound's gap is typically 0.6 to 1.1 eV too narrow, and can close."], "caution": "Some of these results are doubtful; see the notes after them.", "structure": {"cell": {"a": 6.651, "b": 7.697, "c": 8.343}, "sites": [["Ba", "2a", 0, 0, 0], ["Cu", "4j", 0, 0.5, 0.1565], ["Sn", "2c", 0, 0, 0.5], ["Se", "8k", 0.2283, 0.1833, 0.3221]], "relaxed_in": "r²SCAN+rVV10", "starting_structure": "a calculated one from the Alexandria database"}, "values": {"electron_mass_mₑ": 0.44, "electron_masses_by_direction_mₑ": {"along c": 0.38, "along a": 0.4, "along b": 0.59}, "electron_density_of_states_mass_mₑ": 0.43, "effective_density_of_conduction_states_at_300_K_per_cm3": 7e+18, "conduction_bottom_at": "zone-boundary point k = (0, 0, 1)", "distance_to_the_next_conduction_band_eV": 1.48, "hole_mass_mₑ": 0.6, "hole_masses_by_direction_mₑ": {"along b": 0.38, "along c": 0.68, "along a": 1.1}, "hole_density_of_states_mass_mₑ": 0.62, "effective_density_of_valence_states_at_300_K_per_cm3": 1.2e+19, "valence_top_at": "zone-boundary point k = (0, 0, 1)", "distance_to_the_next_valence_band_eV": 1.21}, "ground_state": {"method": "r²SCAN+rVV10", "program": "dft", "energy_above_hull_meV_per_atom": 46, "magnetic_order": "none"}, "notes_on_the_results": {"notes": ["The gap of these bands, 0.59 eV, is well under HSE06's with spin–orbit coupling, 1.33, so their edges may be other states than the real ones, or have other shapes.", "The remaining notes are on the crystal's structure and ground state.", "Another structure of this formula, a measured one (COD 4000567) in space group Ama2, lies 42 meV per atom below the crystal."], "on_the_method": {"known_error": "These bands' gap is far from HSE06's, which our tests don't cover, and a light band's mass can then be off by a factor of two or more."}}, "run_times": {"this_property": ["r²SCAN+rVV10 single point with band energies, 2 runs (8 atoms, 108 k-points): 17 s (bands at 51 k-points) and 28 s (bands at 66 k-points) on 4 vCPUs (AMD EPYC).", "r²SCAN+rVV10 single point with band energies, 4 runs (8 atoms, 108 k-points): from 15 s (bands at 115 k-points) to 22 s (bands at 320 k-points) on 16 vCPUs (AMD EPYC), summing to 75 s.", "BoltzTraP2, band interpolation and Boltzmann transport (8 atoms, 2 bands, 320 irreducible k-points): 8 s on 4 vCPUs (Intel Xeon).", "Together these used 24 vCPU-minutes."]}}